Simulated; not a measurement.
{"formula": "CaYb(CN2)Cl2", "space_group": "Cm", "property": "magnetic ground state among collinear orders", "method": {"name": "r²SCAN", "program": "dft", "known_error": "On compounds of Ce, Yb and the actinides in our tests, it told rightly whether a magnet has a net moment or is an antiferromagnet in 29 of 41, and gave moments to 30 of 43 that have no magnetic order. Its competing phases and elements may have used any of our builds. Put on one zero, their energies agreed within 0.13 meV per atom in nine of ten, but about one magnetic run in fifty ended in another state."}, "notes": ["The values leave out spin–orbit coupling.", "r²SCAN binds trivalent Yb too weakly, by about 0.6 eV for each Yb atom beyond its usual error, and divalent YbCl₂ by 0.4, in our tests against measurement.", "r²SCAN puts ytterbium's filled 4f states too high, so the real gap may be much wider than r²SCAN's.", "With spin–orbit coupling a gap in r²SCAN is usually too narrow, so it needn't be nearer the real one than the gap without."], "values": {"magnetic_order": "none", "kind_of_order_is_decided_in_this_method": true, "net_moment_μB_per_formula_unit": 0.0}, "structure": {"cell": {"a": 9.358, "b": 3.964, "c": 6.92, "beta": 98.38}, "sites": [["Ca", "2a", 0, 0, 0], ["Yb", "2a", 0.3717, 0, 0.5439], ["C", "2a", 0.6858, 0, 0.7711], ["N", "2a", 0.5673, 0, 0.8272], ["N", "2a", 0.8045, 0, 0.7147], ["Cl", "2a", 0.0603, 0, 0.4209], ["Cl", "2a", 0.3138, 0, 0.1268]], "relaxed_in": "r²SCAN", "starting_structure": "a calculated one from the Open Quantum Materials Database"}, "ground_state": {"method": "r²SCAN", "program": "dft", "energy_above_hull_meV_per_atom": 0}, "notes_on_the_results": {"notes": ["No moments survive from a start with parallel spins."]}}